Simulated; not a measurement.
{"formula": "Ba4BiSbO8", "space_group": "Cmmm", "property": "vacancy", "of": {"defect": "Ba vacancy", "charge": 0}, "method": {"name": "r²SCAN supercell, relaxed in a fixed cell", "program": "dft", "known_error": "In 25 pure metals the vacancy's energy was 0.3 eV from the measured one on average and up to 1.1 eV off, and five vacancies other than O's in compounds with a gap were 0.2 to 1.1 eV too low; no alloy or metallic compound was checked, and of magnetic compounds only two oxides, whose O vacancies were 0.3 and 0.9 eV too high."}, "notes": ["Only the neutral defect was calculated, though in a crystal with a gap a charged one may cost less.", "An element's sites are numbered in the order in which the structure lists them.", "The values leave out spin–orbit coupling.", "The remaining notes are on the crystal's structure and ground state.", "With spin–orbit coupling a gap in r²SCAN is usually too narrow, so it needn't be nearer the real one than the gap without."], "values": {"formation_energy_with_its_atom_put_in_its_element_eV": null, "element_as": null, "change_of_net_moment_muB": null}, "structure": {"cell": {"a": 6.031, "b": 13.495, "c": 6.089}, "sites": [["Ba", "4i", 0, 0.355, 0], ["Ba", "4j", 0, 0.1482, 0.5], ["Bi", "2a", 0, 0, 0], ["Sb", "2c", 0.5, 0, 0.5], ["O", "4i", 0, 0.1721, 0], ["O", "4j", 0, 0.3488, 0.5], ["O", "8o", 0.2647, 0, 0.2723]], "relaxed_in": "r²SCAN", "starting_structure": "a guess, made by putting other elements into another crystal's structure, and relaxing or resizing it with learned potentials"}, "ground_state": {"method": "r²SCAN", "program": "dft", "energy_above_hull_meV_per_atom": 5, "magnetic_order": "none"}, "notes_on_the_results": {"notes": ["Its energy isn't settled. The crystal itself has a lower form, into which the defect lets it relax. With the atom put back, the supercell of 84 atoms relaxes to 3 meV per atom under the crystal, or 0.27 eV in all. There O has moved furthest, by 0.33 Å, and to within 0.1 Å the space group is C2. In a supercell of 84 atoms that repeats every 12.2 Å, the calculation gave 5.55 eV for the vacancy on Ba2, against bcc Ba (space group Im-3m). That is after 0.21 eV was taken off, by an estimate, for electrons or holes that crowd the bands. The vacancy is set against the supercell relaxed without it, which lies 0.27 eV under the undistorted crystal. A lone vacancy's energy in this crystal may be very different, so nothing here counts as a value. A learned potential (PET-OMat) gave DFT its first guess. Eight further starting structures for DFT had a new bond between two of the vacancy's anions. One of those gave the lowest form, though those anions moved apart again. Its lead over the other forms may include the crystal's own gain.", "The remaining notes are on the crystal's structure and ground state.", "Without spin–orbit coupling, a wide gap in r²SCAN of an oxide of Bi is typically within about 10% of the measured edge of absorption."]}, "run_times": {"this_property": ["The learned potential PET-OMat, relaxations of a supercell with a vacancy (83 atoms, 2 defect positions): 68 s on 16 vCPUs (AMD EPYC).", "r²SCAN relaxation in a fixed cell, 13 runs (4 k-points): from 25 s (83 atoms, 6 steps) to 87 s (83 atoms, 16 steps) on 16 vCPUs, summing to 12 min.", "r²SCAN single point, 28 runs: from 24 s (83 atoms, 4 k-points, spin-polarised) to 67 s (83 atoms, 16 k-points) on 16 vCPUs (AMD EPYC), summing to 16 min.", "r²SCAN single point, 4 runs: from 8 s (14 atoms, 24 k-points) to 36 s (83 atoms, 4 k-points) on 4 vCPUs (AMD EPYC), summing to 91 s.", "Together these used 7.8 vCPU-hours.", "Its runs, timed or not, include those on the perfect crystal, but not any shared ones behind its element's energy."]}}